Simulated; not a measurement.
{"formula": "Ti4GeC3", "space_group": "P6_3/mmc", "property": "optical response and colour of a metal", "method": {"name": "r²SCAN", "program": "dft", "known_error": "In our tests on 21 metals, its reflectance near 633 nm missed the measured one by 4 percentage points in the median, but by 19 to 28 in copper, TiN and AuAl₂, and in an earlier test by 38 in VN."}, "notes": ["The spectrum is that of independent particles, without local fields or spin–orbit coupling. The free electrons' damping isn't calculated, but taken as 0.1 eV. The transitions between bands are smeared by 0.1 eV, and their lifetimes, which would smooth peaks and dips, are left out.", "A reflectance is a flat surface's at normal incidence, and the colour is that of its mirror reflection in daylight. They and ε are means over polarisations. The film is free-standing and has that mean ε, and the sunlight is AM1.5G. The sphere is far smaller than the wavelength, and a value for a range is a mean over photon energy.", "The lowest plasmon is taken as the first energy at which ε₁ rises through zero with an ε₂ under 2, or under 5 if that zero is sharp. The strongest peak of energy loss can lie far higher. Over 8 eV ε₁ often grazes zero, so the plasmon can be many eV wide, and another zero could have counted. Its energy hasn't been tested against measurement."], "values": {"unscreened_plasma_energy_of_free_electrons_eV": 3.83, "least_unscreened_plasma_energy_over_polarisations_eV": 3.62, "polarisation_of_plasmon_and_onset": "none, as they are those of the mean ε", "lowest_plasmon_eV": 12.57, "interband_onset_eV": null, "reflectance_percent": {"450 nm": 47, "550 nm": 51, "633 nm": 55, "650 nm": 54}, "permittivity_at_633_nm": {"ε1": 3.9, "ε2": 25}, "interband_ε2": {"0.5 eV": 23, "0.75 eV": 31, "1 eV": 32, "1.25 eV": 27, "1.5 eV": 24, "2 eV": 24, "3 eV": 15, "5 eV": 11}, "colour_CIELAB": {"L*": 77, "a*": 2, "b*": 5, "C*": 5}, "sunlight_absorbed_by_an_opaque_piece_percent": 46, "daylight_through_a_10_nm_film_percent": 23, "width_of_hyperbolic_range_eV": 0.0, "absorption_of_a_small_sphere_in_water_um2_per_um3": {"400 to 700 nm": 13, "700 to 1350 nm": 4.7}, "mean_interband_ε2_from_800_to_2500_nm": 28}, "structure": {"cell": {"a": 3.088, "c": 22.748}, "sites": [["Ti", "4e", 0, 0, 0.1583], ["Ti", "4f", "1/3", "2/3", 0.0527], ["Ge", "2c", "1/3", "2/3", 0.25], ["C", "2a", 0, 0, 0], ["C", "4f", "1/3", "2/3", 0.6114]], "relaxed_in": "r²SCAN", "starting_structure": "a calculated one from the Materials Cloud three-dimensional crystals database, as copied in the data set Massive Atomic Diversity"}, "ground_state": {"method": "r²SCAN", "program": "dft", "energy_above_hull_meV_per_atom": 0, "magnetic_order": "none"}, "notes_on_the_results": {"notes": ["The free electrons' plasma energy is 3.83 eV (3.9 across c and 3.6 along c). The mean ε₁ first rises through zero at 0.63 eV, but with an ε₂ of 31 that is too damped to count as a plasmon. The lowest zero that is sharp, or has little loss, is the plasmon at 12.57 eV.", "Up to 8 eV, the mean ε₂ of the transitions between bands has a local peak of 31 at 1.0 eV. It is already over 1 at 0.3 eV, the lowest energy that is looked at, so no onset is given. A clear window, in which it stays under 1 just above the plasmon, is looked for only where the plasmon lies under 5 eV.", "At 633 nm, depending on the polarisation, it reflects 56% across c and 53% along c, a contrast of 2 points by the unrounded values.", "The absorption of a small sphere of it in water has no strong, clear peak between 0.5 and 5 eV, but rises to 44 μm² per μm³ by 5 eV. The sphere's plasmon needs ε₁ near −3.5 and a small ε₂.", "From 3.69 eV to 4.91 eV, ε₁ is negative for one polarisation and positive for another, and that is the widest of several such stretches. But to count as hyperbolic it has to be larger in size than ε₂ in both, and no such range is 0.05 eV wide. Within that stretch it comes nearest at 4.20 eV, where ε is −1.6 + 12i across c and 2.3 + 11i along c."]}, "run_times": {"this_property": ["r²SCAN single point with independent-particle optics (16 atoms, 392 k-points, 101 empty bands): 19 min on 4 vCPUs (AMD EPYC)."]}}